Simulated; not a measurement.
{"material": "amorphous Si₆₄Ge₃₁P₅ oxide", "nominal_atomic_percent": {"Ge": 10.25, "O": 66.94, "P": 1.65, "Si": 21.16}, "how_its_cells_were_made": "The learned potential PET-MAD-S 1.6 cooled 6 melts of about 100 atoms (starting temperature 4100 to 4400 K) at 91 to 96 K/ps, with its pressure corrected to DFT's, to 45% of their starting temperature, and then to 300 K in a few ps. VASP, in r²SCAN+rVV10 without spin, then relaxed each glass's atoms and volume at 0 K. Springs kept the hot anions from pairing. So fast a quench leaves more disorder than a real glass has, and the composition may really crystallise or unmix.", "cell": "Number 6 of 6. One cell's values scatter about the glass's.", "atoms_in_the_cell": {"Ge": 10, "O": 67, "P": 2, "Si": 21}, "structure": {"method": "A learned potential's quench, last relaxed in r²SCAN+rVV10 by our DFT code.", "cubic_cell_side_angstrom": 11.646, "positions_angstrom": {"Ge": [[6.11, 1.82, 10.71], [10.23, 2.48, 7.75], [3.33, 6.34, 8.41], [9.51, 8.76, 2.39], [8.34, 6.59, 1.93], [5.47, 8.25, 9.61], [3.78, 7.75, 1.85], [10.85, 1.14, 10.31], [5.68, 7.85, 5.31], [0.64, 4.25, 4.82]], "O": [[3.48, 4.25, 2.74], [0.58, 3.22, 0.78], [7.93, 4.36, 5.42], [6.22, 9.29, 4.48], [6.38, 7.48, 6.9], [1.98, 5.36, 0.9], [1.59, 6.49, 8.47], [8.4, 5.53, 3.28], [9.57, 4.06, 8.12], [0.88, 4.82, 3.2], [9.42, 3.0, 3.69], [2.78, 3.21, 7.18], [5.0, 2.92, 9.94], [9.5, 2.29, 6.19], [10.04, 1.03, 8.74], [10.45, 11.53, 11.44], [7.72, 2.43, 10.64], [3.99, 10.64, 4.55], [4.85, 2.03, 3.1], [6.15, 6.37, 4.56], [10.01, 1.21, 1.98], [3.06, 8.07, 0.29], [5.09, 4.65, 0.19], [1.65, 10.63, 8.77], [10.66, 4.56, 5.36], [1.46, 10.11, 11.27], [5.62, 1.36, 0.67], [0.75, 7.58, 10.73], [10.68, 6.28, 9.15], [0.82, 4.89, 10.46], [3.92, 8.08, 5.23], [4.37, 9.25, 2.46], [5.2, 6.79, 1.71], [8.8, 8.39, 7.02], [4.12, 11.04, 8.01], [0.32, 2.63, 7.72], [2.75, 3.44, 11.18], [5.96, 0.46, 9.65], [4.28, 3.74, 5.13], [3.75, 5.31, 9.72], [5.69, 7.01, 10.76], [8.13, 6.28, 8.32], [4.12, 7.88, 8.57], [5.05, 9.78, 10.26], [9.3, 10.31, 1.67], [2.34, 9.79, 6.43], [0.86, 8.53, 1.58], [9.86, 7.29, 1.38], [7.1, 8.48, 8.96], [0.94, 0.98, 10.3], [1.09, 2.58, 5.2], [7.37, 5.85, 0.71], [2.06, 0.72, 6.83], [7.89, 8.15, 2.7], [10.83, 8.91, 3.54], [8.88, 3.47, 1.14], [8.85, 4.86, 10.47], [1.77, 9.38, 3.91], [10.32, 2.74, 10.69], [3.38, 0.12, 10.41], [0.17, 10.94, 2.2], [4.03, 5.58, 7.01], [7.47, 1.71, 2.51], [2.73, 6.81, 2.89], [6.15, 4.18, 3.36], [1.94, 5.14, 5.6], [5.91, 11.33, 2.76]], "P": [[1.44, 4.14, 0.05], [7.72, 7.71, 7.72]], "Si": [[5.97, 1.21, 2.25], [10.45, 11.43, 1.42], [1.55, 2.23, 6.74], [8.92, 3.4, 11.17], [2.98, 9.44, 5.0], [4.15, 4.08, 10.64], [8.94, 2.35, 2.32], [7.14, 5.14, 4.22], [4.67, 3.56, 3.58], [0.55, 6.34, 9.71], [5.82, 6.08, 0.4], [2.56, 10.97, 7.49], [9.34, 5.38, 9.01], [4.64, 11.18, 9.56], [3.27, 4.4, 6.2], [1.51, 8.57, 0.1], [1.83, 11.29, 10.24], [0.55, 9.48, 2.86], [5.18, 10.15, 3.55], [2.27, 5.3, 2.52], [9.35, 3.58, 5.19]]}}, "density": {"method": "The volume that VASP's r²SCAN+rVV10 gave after the learned potential's quench.", "known_error": "It was 4% from the measured density (root mean square) in 45 oxide glasses and dense films.", "caution": "Some of these results are doubtful; see the notes after them.", "g_per_cm3": 2.58, "notes_on_the_results": {"caution": ["In this cell, 8.7% of the volume lies over 2.2 Å from any atom, where another cell of this glass has 3%. Such holes can put the density, the conductivity and the dielectric constants far under a dense film's."]}}, "thermal_conductivity": {"method": "Calculated by the harmonic theory of Allen and Feldman, in r²SCAN+rVV10 without spin, by our plane-wave PAW DFT code. That relaxed the cell's atoms again at its volume, to 0.003 eV/Å, and found its force constants by perturbation theory, at 500 eV and Γ. They were interpolated to 4×4×4 wavevectors, with the long-ranged forces of the Born charges. A mode's diffusivity sums its couplings to the others by the heat flux, and we gave that sum's delta function a Gaussian's standard deviation of 1.4 meV, which is four spacings of the lower half of the modes. The modes have Bose–Einstein statistics, and the structure is frozen at every temperature. Anharmonicity, the long free paths of sound waves, any electrons' heat and a film's interfaces are left out.", "known_error": "It usually reads low, and it failed its check on films. For about 55 bulk oxide glasses at room temperature, it gave a median 0.8 of the measured value, and 0.65 to 1.1 for eight in ten. About a quarter of those were measured as diffusivities, which we multiplied by our own heat capacities. For 19 oxide and nitride films the median was 0.8 too, but that range was 0.5 to 1.6, and it predicted the changes between one laboratory's films no better than assuming none. In–Zn and In–Ga–Zn oxides read 0.45 to 0.75, and no oxide of Hf or Zr could be checked. Other temperatures are nearly unchecked, and the cold values can be much lower still, as Si₃N₄'s was at 100 K.", "at_300_k_w_per_m_k": 0.654, "along_x_y_and_z_at_300_k_w_per_m_k": [0.661, 0.659, 0.642], "by_temperature_w_per_m_k": {"100 K": 0.378, "150 K": 0.491, "200 K": 0.563, "250 K": 0.615, "300 K": 0.654, "400 K": 0.708, "500 K": 0.744, "600 K": 0.767}}, "dielectric_response": {"method": "Perturbation theory in r²SCAN+rVV10 by our DFT code, on a shifted 2×2×2 mesh, with the ions' part from the harmonic modes at Γ. One soft mode can dominate that part in a cell.", "known_error": "These weren't themselves checked against measurements. In 356 oxide cells both constants were a median 2% above those of a method in VASP, whose static constant erred by about 25% against measured oxides. That one was 1.6 to 1.8 times too high for five of nine films with much La or Zr, and only 0.4 to 0.6 of the four highest measured constants, those of Nb₂O₅, SrTa₂O₆, LaLuO₃ and a bismuth borate.", "electronic_dielectric_constant": 2.21, "static_dielectric_constant": 4.06, "mean_born_charges_e": {"Ge": 3.1, "O": -1.58, "P": 3.32, "Si": 3.26}}, "run_times": ["r²SCAN+rVV10 relaxation, perturbation theory with a field and Allen–Feldman sums in our DFT code (100 atoms): 521 s on 16 vCPUs (AMD EPYC)."]}